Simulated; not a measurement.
{"formula": "C17H13NO4Ti", "space_group": "P2_1", "property": "Bader charges", "method": {"name": "r²SCAN+rVV10, with Bader's analysis of the density", "program": "our DFT code", "known_error": "In our tests on over 100 crystals, our DFT code's and VASP's mean charges of an element differed by 0.01 e in the median, and by about 0.3 e at most, in perchlorates, where our DFT code's match a calculation with all the electrons."}, "notes": ["Sites are numbered by element in the order of the structure's list, and are given only where an element's atoms differ by 0.05 e or more.", "A Bader charge is not an oxidation state: in a salt it's usually smaller, and in an alloy it also counts how the atoms share the space.", "Our own script averages the atoms' charges, and gives any maximum of the density on a bond between two like atoms of a non-metal or metalloid to those atoms.", "The remaining notes are on the crystal's structure and ground state.", "In a crystal of molecules, the gap in r²SCAN+rVV10 was typically 35 to 45% narrower than by G₀W₀ in our tests."], "values": {"mean_charges_e": {"N": -1.38, "H": 0.11, "Ti": 1.95, "C": 0.18, "O": -1.24}, "charges_of_unlike_sites_e": {"H1": 0.1, "H2": 0.13, "H3": 0.12, "H4": 0.12, "H5": 0.09, "H6": 0.13, "H7": 0.09, "H8": 0.08, "H9": 0.11, "H10": 0.08, "H11": 0.13, "H12": 0.1, "H13": 0.12, "C1": 0.02, "C2": 0.01, "C3": 0.01, "C4": 0.51, "C5": 0.51, "C6": -0.18, "C7": 1.74, "C8": 1.75, "C9": -0.12, "C10": -0.15, "C11": -0.13, "C12": -0.15, "C13": -0.16, "C14": -0.15, "C15": -0.14, "C16": -0.19, "C17": -0.19}, "mean_basin_volumes_Å3": {"N": 12.6, "H": 6.2, "Ti": 8.2, "C": 10.0, "O": 16.1}}, "structure": {"cell": {"a": 7.898, "b": 7.633, "c": 11.34, "beta": 97.13}, "sites": [["N", "2a", 0.208, 0.0015, 0.2457], ["H", "2a", 0.0166, 0.7675, 0.9488], ["H", "2a", 0.0354, 0.7008, 0.5735], ["H", "2a", 0.061, 0.6481, 0.1631], ["H", "2a", 0.1406, 0.8531, 0.7634], ["H", "2a", 0.1873, 0.5708, 0.3872], ["H", "2a", 0.2196, 0.1555, 0.7121], ["H", "2a", 0.3112, 0.5987, 0.0264], ["H", "2a", 0.3161, 0.3202, 0.5247], ["H", "2a", 0.3072, 0.3538, 0.9043], ["H", "2a", 0.443, 0.6546, 0.8318], ["H", "2a", 0.4115, -0.0084, 0.8382], ["H", "2a", 0.4455, 0.6338, 0.5966], ["H", "2a", 0.4838, 0.9766, 0.611], ["Ti", "2a", 0.4159, 0.8121, 0.2535], ["C", "2a", 0.0143, 0.1684, 0.3447], ["C", "2a", 0.0239, 0.2057, 0.1358], ["C", "2a", 0.0443, 0.752, 0.7613], ["C", "2a", 0.1501, 0.0789, 0.1431], ["C", "2a", 0.1415, 0.0437, 0.3444], ["C", "2a", 0.1897, 0.6056, 0.1933], ["C", "2a", 0.2227, 0.9467, 0.4507], ["C", "2a", 0.237, 0.0142, 0.042], ["C", "2a", 0.2556, 0.5611, 0.3107], ["C", "2a", 0.2766, 0.2838, 0.7135], ["C", "2a", 0.32, 0.5739, 0.1204], ["C", "2a", 0.326, 0.3715, 0.614], ["C", "2a", 0.3216, 0.3901, 0.8142], ["C", "2a", 0.3933, 0.5473, 0.7757], ["C", "2a", 0.3964, 0.5359, 0.6524], ["C", "2a", 0.4283, 0.5132, 0.3123], ["C", "2a", 0.4674, 0.5192, 0.1929], ["O", "2a", 0.1749, 0.9654, 0.5492], ["O", "2a", 0.1945, 0.0658, 0.9396], ["O", "2a", 0.3548, 0.9022, 0.0743], ["O", "2a", 0.3456, 0.847, 0.427]], "relaxed_in": "r²SCAN+rVV10", "starting_structure": "a measured one from the Crystallography Open Database"}, "ground_state": {"method": "r²SCAN+rVV10", "program": "our DFT code", "energy_above_hull_meV_per_atom": 254, "magnetic_order": "none"}, "run_times": {"this_property": ["Our DFT code, r²SCAN+rVV10 single point with Bader charges (72 atoms, 60 k-points): 57 s on 16 vCPUs (Intel Xeon)."]}}